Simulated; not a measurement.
{"formula": "LaSbS2Br2", "space_group": "P2_1/c", "property": "a calculation that gave no result", "of": "a U for most anions' p and metals' d shells, and the gap", "method": {"name": "ACBN0, starting from the crystal as relaxed in r²SCAN+rVV10", "program": "Octopus 16.4", "in_general": "ACBN0 gives most anions' p shells and most metals' filled or filling d shells a U, from their Hartree–Fock energy, self-consistently in PBEsol without spin–orbit coupling. Its orbitals aren't orthogonalised, which can change gaps by 1 eV. A magnet starts from its ground state's order, and its orbitals' states aren't searched. On 67 crystals, four magnetic, our tests missed measured gaps by 0.5 eV on average, and by up to 2.4. Our own scripts read the gaps from them."}, "notes": ["Its times may leave out other runs that it had begun."], "structure": {"cell": {"a": 8.796, "b": 9.226, "c": 17.235, "beta": 104.43}, "sites": [["La", "4e", 0.1125, 0.1307, 0.2354], ["La", "4e", 0.3775, 0.6239, 0.256], ["Sb", "4e", 0.2277, 0.6584, 0.9462], ["Sb", "4e", 0.2328, 0.0464, 0.9569], ["S", "4e", 0.0287, 0.6498, 0.4492], ["S", "4e", 0.1613, 0.6699, 0.8017], ["S", "4e", 0.1644, 0.0703, 0.8121], ["S", "4e", 0.4262, 0.6481, 0.4483], ["Br", "4e", 0.0532, 0.617, 0.1261], ["Br", "4e", 0.3375, 0.5668, 0.6573], ["Br", "4e", 0.3419, 0.1801, 0.6647], ["Br", "4e", 0.4223, 0.1208, 0.3685]], "relaxed_in": "r²SCAN+rVV10", "starting_structure": "a measured one from the Crystallography Open Database"}, "notes_on_the_results": {"notes": ["The calculation was stopped at our limit on time or memory, which doesn't show that ACBN0 fails here."]}, "run_times": {"this_calculation": ["Octopus, PBEsol ACBN0 self-consistent DFT+U ground state, unfinished (48 atoms, 2×2×2 k-mesh, 52×54×102 real-space grid): 36 min on 60 vCPUs (Intel Xeon)."]}}